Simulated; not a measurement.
{"formula": "Mg4Pt3Zn", "space_group": "I4/mmm", "property": "relaxed structure and formation energy", "method": {"name": "r²SCAN", "program": "our DFT code", "known_error": "On alloys and other crystals with few anions or none in our tests, it missed measured formation enthalpies by 0.05 eV per atom and volumes by 1.5% on average. Its competing phases and elements may have used any of our builds. Put on one zero, their energies agreed within 0.13 meV per atom in nine of ten, but about one magnetic run in fifty ended in another state."}, "notes": ["A learned potential took the relaxation's first steps, and DFT finished it. No distortion of lower symmetry was looked for, except any that an order of spins or orbitals brings, so the crystal may be unstable against one.", "The values with spin–orbit coupling rest on a further run, with no atom moved. All the others leave it out. In our tests on six compounds, our DFT code and VASP differed by 0.01 eV per atom on average in the coupling's effect on the formation energy.", "The hull is built from a list of measured and predicted phases of these elements, in the same method. Most of those were relaxed by a learned potential and then loosely by DFT, which in a few left the potential's cell as it was.", "In our tests the cohesive energies of 22 transition metals missed by 0.4 eV per atom on average, and a compound carries its elements' errors in proportion.", "The states at the Fermi level are averaged over about 0.1 eV.", "A label such as Pt1 counts that element's sites, in the structure's order.", "The formation energy is relative to hcp Mg, fcc Pt and hcp Zn.", "Our list of phases has no other structure of this formula, so none was compared."], "values": {"formation_energy_eV_per_atom": -0.725, "energy_above_hull_meV_per_atom": 44, "cohesive_energy_eV_per_atom": 3.89, "band_gap_eV": 0.0, "states_at_fermi_level_per_eV_per_atom": 0.29, "unenhanced_sommerfeld_coefficient_mJ_per_K2_per_mol_of_atoms": 0.69, "density_g_per_cm3": 9.82, "volume_Å3_per_atom": 15.81, "magnetic_order": "none", "formation_energy_with_spin_orbit_eV_per_atom": -0.693, "band_gap_with_spin_orbit_eV": 0.0, "states_at_fermi_level_with_spin_orbit_per_eV_per_atom": 0.3, "dimensions_of_bonding": 3, "is_polar": false, "nearest_neighbours_Å": {"Mg–Pt": 2.71, "Mg–Zn": 2.79}, "neighbours": {"Mg": "6 Pt (2 at 2.71, 2 at 2.73 and 2 at 2.79 Å), 2 Zn at 2.79 Å and 4 Mg at 2.99 Å", "Pt1": "8 Mg at 2.79 Å and 4 Zn at 2.99 Å [cuboctahedron]", "Pt2": "8 Mg (4 at 2.71 and 4 at 2.73 Å) and 4 Pt at 3.00 Å [cuboctahedron]", "Zn": "8 Mg at 2.79 Å and 4 Pt at 2.99 Å [cuboctahedron]"}, "lowest_mixture_of_other_formulas": [{"formula": "Mg3Pt2", "space_group": "C2/c", "share_of_atoms": 0.625, "formation_energy_eV_per_atom": -0.82, "structure_is_from": "our own calculations"}, {"formula": "MgPtZn", "space_group": "Imma", "share_of_atoms": 0.375, "formation_energy_eV_per_atom": -0.683, "structure_is_by_analogy": true}], "energy_above_that_mixture_meV_per_atom": 44}, "structure": {"cell": {"a": 4.235, "c": 14.104}, "sites": [["Mg", "8g", 0, 0.5, 0.1291], ["Pt", "2a", 0, 0, 0], ["Pt", "4e", 0, 0, 0.2516], ["Zn", "2b", 0, 0, 0.5]], "relaxed_in": "r²SCAN", "before_relaxation": {"source": "a calculated one from the Alexandria database", "space_group": "I4/mmm", "cell": {"a": 4.282, "c": 14.168}, "sites": [["Mg", "8g", 0, 0.5, 0.1293], ["Pt", "2a", 0, 0, 0], ["Pt", "4e", 0, 0, 0.2515], ["Zn", "2b", 0, 0, 0.5]]}}, "notes_on_the_results": {"notes": ["No lower state came from starting with parallel spins."]}, "run_times": {"relaxation_and_ground_state": ["The learned potential PET-MAD, first guess at the structure, which DFT may not use (8 atoms): 11 s on 4 vCPUs (AMD EPYC).", "Our DFT code, r²SCAN single point, 5 runs (8 atoms): from 7 s (243 k-points, light settings) to 14 s (800 k-points) on 4 vCPUs (AMD EPYC), summing to 53 s.", "Our DFT code, r²SCAN relaxation (8 atoms, 400 k-points, 5 steps): 17 s on 4 vCPUs (AMD EPYC).", "Our DFT code, r²SCAN relaxation (8 atoms, 800 k-points, 6 steps): 11 s on 16 vCPUs (AMD EPYC).", "Our DFT code, r²SCAN single point with band energies (8 atoms, 400 k-points, bands at 172 k-points): 22 s on 4 vCPUs (AMD EPYC).", "Our DFT code, r²SCAN single point with density of states (8 atoms, 147 k-points, 1,176-point k-mesh for the density of states): 14 s on 4 vCPUs (AMD EPYC).", "Our DFT code, r²SCAN+SOC single point with density of states (8 atoms, 147 k-points, 1,176-point k-mesh for the density of states): 14 s on 16 vCPUs (AMD EPYC).", "Together these used 14 vCPU-minutes."]}}